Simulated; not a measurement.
{"formula": "Rh2Se3", "space_group": "P-31c", "property": "optical response and colour of a metal", "method": {"name": "r²SCAN", "program": "dft", "known_error": "In our tests on 21 metals, its reflectance near 633 nm missed the measured one by 4 percentage points in the median, but by 19 to 28 in copper, TiN and AuAl₂, and in an earlier test by 38 in VN."}, "notes": ["The spectrum is that of independent particles, without local fields or spin–orbit coupling. The free electrons' damping isn't calculated, but taken as 0.1 eV. The transitions between bands are smeared by 0.1 eV, and their lifetimes, which would smooth peaks and dips, are left out.", "A reflectance is a flat surface's at normal incidence, and the colour is that of its mirror reflection in daylight. They and ε are means over polarisations. The film is free-standing and has that mean ε, and the sunlight is AM1.5G. The sphere is far smaller than the wavelength, and a value for a range is a mean over photon energy."], "caution": "Some of these results are doubtful; see the notes after them.", "structure": {"cell": {"a": 6.37, "c": 11.246}, "sites": [["Rh", "2b", 0, 0, 0], ["Rh", "2c", "1/3", "2/3", 0.25], ["Rh", "4f", "1/3", "2/3", 0.5185], ["Se", "12i", 0.0203, 0.3457, 0.1156]], "relaxed_in": "r²SCAN", "starting_structure": "a calculated one from the Open Quantum Materials Database"}, "values": {"unscreened_plasma_energy_of_free_electrons_eV": null, "polarisation_of_plasmon_and_onset": "none, as they are those of the mean ε", "lowest_plasmon_eV": null, "interband_onset_eV": null, "reflectance_percent": {"450 nm": 45, "550 nm": 47, "633 nm": 48, "650 nm": 49}, "permittivity_at_633_nm": {"ε1": 3.9, "ε2": 18}, "interband_ε2": {"0.5 eV": 35, "0.75 eV": 33, "1 eV": 29, "1.25 eV": 23, "1.5 eV": 22, "2 eV": 17, "3 eV": 13, "5 eV": 6.1}, "colour_CIELAB": {"L*": 74, "a*": 0, "b*": 2, "C*": 2}, "sunlight_absorbed_by_an_opaque_piece_percent": 50, "daylight_through_a_10_nm_film_percent": 27, "width_of_hyperbolic_range_eV": 0.0, "absorption_of_a_small_sphere_in_water_um2_per_um3": {"400 to 700 nm": 15, "700 to 1350 nm": 5.1}, "mean_interband_ε2_from_800_to_2500_nm": 28}, "ground_state": {"method": "r²SCAN", "program": "dft", "energy_above_hull_meV_per_atom": 47, "magnetic_order": "none"}, "notes_on_the_results": {"notes": ["In this method it is a semimetal, whose few free carriers depend on how the Fermi level is smeared. Their plasma energy comes out about 1.4 eV (1.2 across c and 1.7 along c), which is too rough to count as a value, and the plasmon gets none either.", "Up to 8 eV, the mean ε₂ of the transitions between bands has a local peak of 35 at 0.6 eV. It is already over 1 at 0.3 eV, the lowest energy that is looked at, so no onset is given.", "At 633 nm, depending on the polarisation, it reflects 50% across c and 44% along c, a contrast of 5 points by the unrounded values.", "The absorption of a small sphere of it in water has no strong, clear peak between 0.5 and 5 eV, but rises to 77 μm² per μm³ by 5 eV. The sphere's plasmon needs ε₁ near −3.5 and a small ε₂.", "From 3.52 eV to 5.50 eV, ε₁ is negative for one polarisation and positive for another, and that is the widest of several such stretches. But to count as hyperbolic it has to be larger in size than ε₂ in both, and no such range is 0.05 eV wide. Within that stretch it comes nearest at 4.34 eV, where ε is −1.8 + 8.8i across c and 1.5 + 7.6i along c.", "The remaining notes are on the crystal's structure and ground state.", "The crystal lies 47 meV per atom above another structure of this formula, one from the Materials Project in space group Pbcn."]}, "run_times": {"this_property": ["r²SCAN single point with independent-particle optics (20 atoms, 196 k-points, 319 bands, k·p interpolation between the k-points): 1.9 min on 16 vCPUs (Intel Xeon)."]}}